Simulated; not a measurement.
{"formula": "La4Ni2Hg3", "space_group": "P2/m", "property": "relaxed structure and formation energy", "method": {"name": "r²SCAN", "program": "our DFT code", "known_error": "On alloys and other crystals with few anions or none in our tests, it missed measured formation enthalpies by 0.05 eV per atom and volumes by 1.5% on average. Its competing phases and elements may have used any of our builds. Put on one zero, their energies agreed within 0.13 meV per atom in nine of ten, but about one magnetic run in fifty ended in another state."}, "notes": ["The values with spin–orbit coupling rest on a further run, with no atom moved. All the others leave it out. In our tests on six compounds, our DFT code and VASP differed by 0.01 eV per atom on average in the coupling's effect on the formation energy.", "The hull is built from a list of measured and predicted phases of these elements, in the same method. Most of those were relaxed by a learned potential and then loosely by DFT, which in a few left the potential's cell as it was.", "In our tests the cohesive energies of 22 transition metals missed by 0.4 eV per atom on average, and a compound carries its elements' errors in proportion.", "The states at the Fermi level are averaged over about 0.1 eV.", "A label such as La1 counts that element's sites, in the structure's order.", "Our list of phases has no other structure of this formula, so none was compared."], "structure": {"cell": {"a": 7.651, "b": 3.804, "c": 8.256, "beta": 107.73}, "sites": [["La", "2m", 0.0871, 0, 0.717], ["La", "2m", 0.3942, 0, 0.1945], ["Ni", "2n", 0.3452, 0.5, 0.8974], ["Hg", "1b", 0, 0.5, 0], ["Hg", "2n", 0.2998, 0.5, 0.5071]], "relaxed_in": "r²SCAN", "before_relaxation": {"source": "a guess, made by putting other elements into another crystal's structure, and relaxing or resizing it with learned potentials", "space_group": "P2/m", "cell": {"a": 7.633, "b": 3.793, "c": 8.331, "beta": 108.37}, "sites": [["La", "2m", 0.0865, 0, 0.7146], ["La", "2m", 0.3921, 0, 0.1927], ["Ni", "2n", 0.3368, 0.5, 0.9137], ["Hg", "1b", 0, 0.5, 0], ["Hg", "2n", 0.2987, 0.5, 0.5041]]}}, "values": {"formation_energy_eV_per_atom": -0.499, "energy_above_hull_meV_per_atom": 0, "cohesive_energy_eV_per_atom": 3.43, "band_gap_eV": 0.0, "states_at_fermi_level_per_eV_per_atom": 0.68, "unenhanced_sommerfeld_coefficient_mJ_per_K2_per_mol_of_atoms": 1.61, "density_g_per_cm3": 9.25, "volume_Å3_per_atom": 25.43, "magnetic_order": "none", "formation_energy_with_spin_orbit_eV_per_atom": -0.539, "band_gap_with_spin_orbit_eV": 0.0, "states_at_fermi_level_with_spin_orbit_per_eV_per_atom": 0.69, "dimensions_of_bonding": 3, "is_polar": false, "nearest_neighbours_Å": {"Ni–Ni": 2.46, "La–Ni": 2.82, "Ni–Hg": 3.01, "Hg–Hg": 3.1}, "neighbours": {"La1": "2 Ni at 2.82 Å (85° apart), 6 Hg (2 at 3.24, 2 at 3.31 and 2 at 3.53 Å) and 6 La at 3.42 to 3.97 Å", "La2": "4 Ni (2 at 3.02 and 2 at 3.04 Å), 6 Hg (2 at 3.41, 2 at 3.45 and 2 at 3.51 Å) and 6 La at 3.80 to 4.01 Å", "Ni": "1 Ni at 2.46 Å, 6 La (2 at 2.82, 2 at 3.02 and 2 at 3.04 Å) and 2 Hg at 3.01 and 3.13 Å", "Hg1": "2 Ni at 3.01 Å and 8 La (4 at 3.24 and 4 at 3.51 Å)", "Hg2": "1 Hg at 3.10 Å, 1 Ni at 3.13 Å and 8 La at 3.31 to 3.53 Å"}, "lowest_mixture_of_other_formulas": [{"formula": "La2Ni2Hg", "space_group": "Cmmm", "share_of_atoms": 0.556, "formation_energy_eV_per_atom": -0.42, "structure_is_by_analogy": true}, {"formula": "LaHg", "space_group": "Pm-3m", "share_of_atoms": 0.444, "formation_energy_eV_per_atom": -0.581, "structure_is_from": "the Materials Project"}], "energy_above_that_mixture_meV_per_atom": -7}, "notes_on_the_results": {"notes": ["DFT reaches this structure both by itself and after a learned potential has taken the relaxation's first steps. No distortion of lower symmetry was looked for, except any that an order of spins or orbitals brings, so the crystal may be unstable against one.", "The formation energy is relative to double hcp La, ferromagnetic fcc Ni and solid Hg.", "No lower state came from starting with parallel or opposed spins."]}, "run_times": {"relaxation_and_ground_state": ["The learned potential PET-OMat, first guess at the structure, which DFT may not use (9 atoms): 8 s on 4 vCPUs (Intel Xeon).", "Our DFT code, r²SCAN single point, 3 runs (9 atoms): from 21 s (144 k-points, light settings) to 44 s (48 k-points, spin-polarised) on 4 vCPUs (Intel Xeon), summing to 93 s.", "Our DFT code, r²SCAN single point, 9 runs: from 13 s (9 atoms, 144 k-points, spin-polarised, light settings) to 29 s (18 atoms, 72 k-points, spin-polarised, light settings) on 16 vCPUs, summing to 2.9 min.", "Our DFT code, r²SCAN relaxation, 2 runs (9 atoms, 5 steps): 15 s (168 k-points) and 22 s (72 k-points) on 16 vCPUs (Intel Xeon).", "Our DFT code, r²SCAN single point with band energies (9 atoms, 192 k-points, bands at 288 k-points): 17 s on 16 vCPUs (AMD EPYC).", "Our DFT code, r²SCAN single point with density of states (9 atoms, 80 k-points, 640-point k-mesh for the density of states): 9 s on 16 vCPUs (Intel Xeon).", "Our DFT code, r²SCAN+SOC single point with density of states (9 atoms, 80 k-points, 640-point k-mesh for the density of states): 41 s on 16 vCPUs (Intel Xeon).", "Together these used 80 vCPU-minutes."]}}